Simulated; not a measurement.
{"formula": "RbLiWBr6", "space_group": "C2/c", "property": "refractive index and optical absorption", "method": {"name": "r²SCAN+U+rVV10 by independent particles, moved to HSE06's gap, without excitons, local fields, phonons or spin–orbit coupling", "program": "dft", "known_error": "We have no test on magnets, and in our tests on 54 other crystals with direct gaps over 1.2 eV, it missed the refractive index measured below the gap by 3% on average."}, "notes": ["In a magnet one shift for all transitions is crude, and those within an ion's own shell, which colour many such crystals, are missing. If p, d or f levels of W form a band edge, spin–orbit coupling mixes them, which can brighten a weak or forbidden transition, though not one that parity forbids, and can shrink the spread between polarisations.", "Spin–orbit coupling, which is left out, may change the gap and this spectrum.", "The onsets share the error of HSE06's gap. In our one test on a magnet of a 4d or 5d metal HSE06's gap was about 2 eV wider than the measured one, and in 44 magnetic insulators of 3d metals it missed by 0.7 eV on average.", "Coordinates of k are in the reciprocal axes of the conventional cell.", "The remaining notes are on the crystal's structure and ground state.", "The crystal's structure is within 0.1 Å of space group P-31c.", "The magnetic orders were compared without spin–orbit coupling, which is strong on W, and can change which is lowest.", "r²SCAN+U+rVV10 can choose the wrong magnetic order, or give one to a crystal that really has none.", "With a U, an order of the d orbitals can distort a crystal far more than it really does."], "caution": "Some of these results are doubtful; see the notes after them.", "structure": {"cell": {"a": 6.803, "b": 11.783, "c": 14.963, "beta": 90.37}, "sites": [["Rb", "4a", 0, 0, 0], ["Li", "4e", 0, 0.3339, 0.25], ["W", "4e", 0, 0.6679, 0.25], ["Br", "8f", 0.129, 0.4925, 0.8503], ["Br", "8f", 0.1728, 0.1884, 0.8497], ["Br", "8f", 0.192, 0.1779, 0.3479]], "relaxed_in": "r²SCAN+U+rVV10 (U = 3 eV on W)", "starting_structure": "a calculated one from the Alexandria database"}, "values": {"refractive_index_at_long_wavelengths": 1.96, "electronic_permittivity": 3.84, "refractive_index_at_589_nm": 2.09, "refractive_index_at_589_nm_by_polarisation": {"at 12° from a": 2.05, "at 12° from c": 2.1, "along b": 2.13}, "birefringence_at_long_wavelengths": 0.036, "birefringence_at_589_nm": 0.076, "abbe_number": null, "onset_of_direct_absorption_at_1_per_μm_eV": 1.44, "onset_above_band_gap_eV": 0.18, "onset_of_direct_absorption_at_10_per_μm_eV": 2.79, "direct_absorption_at_589_nm_per_μm": 5.5, "efficiency_of_an_ideal_solar_cell_0.5_μm_thick_by_direct_absorption_percent": 21.0}, "ground_state": {"method": "r²SCAN+U+rVV10", "program": "dft", "energy_above_hull_meV_per_atom": 51, "magnetic_order": "antiferromagnetic", "kind_of_order_is_decided_in_this_method": false}, "notes_on_the_results": {"notes": ["Every transition is moved down by 0.19 eV, which makes the least direct gap 1.27 eV, as in HSE06. That is also its band gap.", "The transition across r²SCAN+U+rVV10's least direct gap, at the zone-boundary point k = (0, 1, 0), is weak: its Kane energy 2|p|²/m is 0.04 eV, as a mean over polarisations. No transition at that point up to 3.0 eV higher has a mean Kane energy of 1 eV.", "Some polarisation reaches 1 per μm at 1.28 eV, but from 1.61 to 1.77 eV none does, and only at 2.06 eV do they all. The first polarisation lies along a and the last at 17° from c, 73° apart. In between, the strongest absorption falls back to 0.04 per μm, at 1.90 eV.", "Up to 8 eV, the mean ε₂, smoothed by 0.1 eV, has 8 peaks, of which the lowest in energy and the most prominent are 0.23 at 1.5 eV, 1.3 at 2.8 eV, 3.2 at 4.9 eV and 3.5 at 6.7 eV.", "Light of 589 nm lies above the direct gap, so the index there is the real part of a complex one, which we haven't tested and which can change fast with the wavelength. The mean index rises by 0.0862 from 656 to 486 nm, for an Abbe number of 12.4, which doesn't count, since the crystal absorbs at or near those wavelengths.", "Sunlight (AM1.5G) offers 36.9 mA/cm² above the band gap of 1.27 eV, of which a film 500 nm thick on a mirror, with no reflection at its front, absorbs 23.8. With only the radiative loss of a perfect absorber with that gap, a film's efficiency would be 21.0%.", "A weaker band lies below the main absorption, and the onset at 1 per μm may be either's.", "The remaining notes are on the crystal's structure and ground state.", "The crystal's relaxation began in space group P-31c with 18 atoms in the primitive cell, and didn't keep that symmetry.", "The magnetic order is undecided, since the lowest states are too close to rank with confidence.", "The gap depends on the order: in r²SCAN+U+rVV10 and on the same k-points, another state, with a net moment of 2.0 μB per formula unit, has a gap that is 0.05 eV narrower.", "The gap in r²SCAN+U+rVV10 may be too narrow, but a U on Mo or W can also open a gap in a crystal that is really a metal."]}, "run_times": {"this_property": ["HSE06 single point with band energies (18 atoms, 12 k-points, bands at 4 k-points, spin-polarised): 95 s on 16 vCPUs (Intel Xeon).", "HSE06 single point with band energies (18 atoms, 12 k-points, bands at 4 k-points, spin-polarised): 89 s on 32 vCPUs (Intel Xeon).", "PBEsol+U single point, 2 runs (18 atoms, 9 k-points, spin-polarised): 15 to 28 s each on 4 vCPUs (Intel Xeon).", "PBEsol+U search for the lowest filling of the orbitals (18 atoms, 9 k-points, spin-polarised, light settings): 2.2 min on 4 vCPUs (Intel Xeon).", "r²SCAN+U+rVV10 single point with independent-particle optics (18 atoms, 75 k-points, 181 bands, k·p interpolation between the k-points, spin-polarised): 2.8 min on 16 vCPUs (Intel Xeon).", "r²SCAN+U+rVV10 single point with independent-particle optics (18 atoms, 75 k-points, 1 k-point for the optics, 40 empty bands, spin-polarised): 3.4 min on 16 vCPUs (Intel Xeon).", "Together these used 3.1 vCPU-hours."]}}